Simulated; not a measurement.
{"formula": "Fe12GaSi3", "space_group": "R-3m", "property": "magnetic moments under pressure", "method": {"name": "r²SCAN, from cells of slightly less and more volume with the shape and atoms relaxed, at 0 K", "program": "dft", "known_error": "In our tests of r²SCAN on three strongly magnetic metals, the net moment's fall with pressure was within 12% of the measured one in two of them, but three times too small in YFe₂, and in 29 crystals whose d ln m/d ln V was 1 or more, another meta-GGA found no magnetic order in half, and typically differed by a factor of two in the rest."}, "notes": ["The remaining notes are on the crystal's structure and ground state.", "r²SCAN puts the magnetic metals Cr, Fe and Co too low in energy beside many of their compounds, so one that has been made can seem unstable, most of all where that element is among its competing phases.", "r²SCAN can give a metal moments that are too large, or that the real one lacks, and can choose the wrong order."], "caution": "Some of these results are doubtful; see the notes after them.", "values": {"log_moment_slope_with_log_volume": 1.17, "hydrostatic_bulk_modulus_GPa": 163}, "structure": {"cell": {"a": 4.005, "c": 39.329}, "sites": [["Fe", "6c", 0, 0, 0.0636], ["Fe", "6c", 0, 0, 0.1256], ["Fe", "6c", 0, 0, 0.1871], ["Fe", "6c", 0, 0, 0.3108], ["Fe", "6c", 0, 0, 0.3757], ["Fe", "6c", 0, 0, 0.438], ["Ga", "3a", 0, 0, 0], ["Si", "3b", 0, 0, 0.5], ["Si", "6c", 0, 0, 0.2487]], "relaxed_in": "r²SCAN", "starting_structure": "a calculated one, made by putting other elements into a structure from the Materials Project or the Crystallography Open Database and relaxing it with the learned potential PET-OMat"}, "ground_state": {"method": "r²SCAN", "program": "dft", "energy_above_hull_meV_per_atom": 33, "magnetic_order": "ferromagnetic"}, "notes_on_the_results": {"notes": ["With 2% less and more volume (steps of 0.02 in ln V), and the shape and atoms relaxed, in the same magnetic order, the pressure changes by +3.27 and −3.26 GPa, which is a bulk modulus of 163 GPa. Each 1% of volume changes a by 0.32% and c by 0.35%.", "The integral of the spin density's size, which is 1.94 μB per atom, changes by −2.60% when squeezed and by +2.07% when stretched, so d ln m/d ln V is 1.17. The net moment changes by −0.791 and +0.587 μB per formula unit.", "In this method a strain lowers the structure's energy, so it is mechanically unstable, and these results are for it with its symmetry kept."]}, "run_times": {"this_property": ["r²SCAN relaxation in a fixed cell, 7 runs (16 atoms, 432 k-points, spin-polarised): from 26 s (3 steps) to 45 s (4 steps) on 16 vCPUs (AMD EPYC), summing to 3.6 min."]}}